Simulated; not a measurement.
{"formula": "BaMgTaN3", "space_group": "Cmcm", "property": "effective masses", "method": {"name": "r²SCAN without spin–orbit coupling or phonons, as the bare bands' conductivity masses, averaged over each edge's carriers at 300 K", "program": "The DFT code and BoltzTraP2 26.3.1", "known_error": "In our tests against HSE06 with spin–orbit coupling, r²SCAN's mean masses were 8% off for the electrons of 12 semiconductors and 13% off for the holes of nine, which were mostly too light."}, "notes": ["A carrier's mass is the harmonic mean over directions.", "The distance to the next band is the least at one k-point, among the states within 0.1 eV of the edge.", "Coordinates of k are in the reciprocal axes of the conventional cell.", "The remaining notes are on the crystal's structure and ground state.", "The gap in r²SCAN is typically 20 to 30% too narrow, by our tests."], "caution": "Some of these results are doubtful; see the notes after them.", "structure": {"cell": {"a": 5.757, "b": 10.706, "c": 5.713}, "sites": [["Ba", "4c", 0, 0.24, 0.25], ["Mg", "4c", 0, 0.935, 0.25], ["Ta", "4c", 0, 0.5577, 0.25], ["N", "4c", 0, 0.7347, 0.25], ["N", "8e", 0.2613, 0, 0]], "relaxed_in": "r²SCAN", "starting_structure": "a calculated one from the Alexandria database"}, "values": {"electron_mass_mₑ": 0.47, "electron_masses_by_direction_mₑ": {"along a": 0.29, "along c": 0.4, "along b": 2.6}, "electron_density_of_states_mass_mₑ": 0.66, "effective_density_of_conduction_states_at_300_K_per_cm3": 1.3e+19, "conduction_bottom_at": "Γ", "distance_to_the_next_conduction_band_eV": 1.05, "hole_mass_mₑ": 0.75, "hole_masses_by_direction_mₑ": {"along c": 0.55, "along a": 0.56, "along b": 2.9}, "hole_density_of_states_mass_mₑ": 3.0, "effective_density_of_valence_states_at_300_K_per_cm3": 1.3e+20, "valence_top_at": "near k = (0, 1, 0.4)", "distance_to_the_next_valence_band_eV": 0.0}, "ground_state": {"method": "r²SCAN", "program": "dft", "energy_above_hull_meV_per_atom": 1, "magnetic_order": "none"}, "notes_on_the_results": {"notes": ["HSE06 puts the valence top at zone-boundary point k = (0, 1, 0), so the holes' masses may differ from these."]}, "run_times": {"this_property": ["r²SCAN single point with band energies, 2 runs (12 atoms, 72 k-points): 7 s (bands at 1 k-point) and 15 s (bands at 60 k-points) on 4 vCPUs (AMD EPYC).", "r²SCAN single point with band energies, 5 runs (12 atoms, 72 k-points): from 9 s to 15 s (both of those: bands at 320 k-points) on 16 vCPUs (AMD EPYC), summing to 58 s.", "BoltzTraP2, band interpolation and Boltzmann transport (12 atoms, 5 bands, 787 irreducible k-points): 26 s on 4 vCPUs (Intel Xeon).", "Together these used 19 vCPU-minutes."]}}